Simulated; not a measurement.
{"film": "amorphous Y₂Si₂O₇", "gas": "Ar", "method": "Plane-wave PAW DFT in VASP 6.6.1, at Γ, in fixed periodic cells with one neutral molecule or atom of the gas. The learned potential PET-MAD-S 1.6, with D3, proposed the sites and paths, and chose the optimiser's steps. Any structure here was then relaxed on r²SCAN+rVV10's own forces, with a cutoff of 400 eV and VASP's standard PAW datasets for most non-metals. Those settings also gave the vibrations, and leave multiple bonds such as N₂'s about 1% too long. Energies are single points at those structures, with more accurate datasets and a cutoff of 600 eV, in r²SCAN+rVV10, rev-vdW-DF2, PBE0-D3(BJ) and r²SCAN. The last lacks long-range dispersion, and any of them may prefer another site or path than the first's. Spin is assumed to be absent. Energies have no zero-point or thermal term, unless they say so.", "cells": "The film is modelled by 5 periodic cells, with no surface, which were chosen from 8 for a low energy and a wide gap. They were quenched from the melt, with springs to keep hot anions from pairing: 5 by the learned potential NEP89, under 1 GPa, at a median of about 9 K/ps. The learned potential PET-MAD-S 1.6 then annealed each briefly and kept whichever of 210 or more local disturbances lowered it, and r²SCAN+rVV10 relaxed it to zero stress. This case tried 5 of them, with their atoms relaxed again in VASP.", "check_against_measurements": "This case has no verdict of its own. r²SCAN+rVV10's medians, with zero-point energy, were compared with measurements by marks that were set beforehand. Plain, melt-quenched amorphous SiO₂ passes, against silica glass. For He, Ne, H₂, O₂, Ar and N₂ the barriers to diffusion are off by 0.11 eV (14%) on average, and the permeabilities, at 200 to 1,000 °C, by a factor of 5. With Kr too, the permeabilities' activation energies are off by 0.16 eV (19%). Ar's barriers are too high, and O₂'s and N₂'s too low. SiO₂ of ordinary density that was built by bond switching is too open: its permeabilities are about 30 times too high, and their activation energies just miss their mark of 25%. A looser set of four barriers to diffusion, whose real films may differ from these cells, is off by 44%, and misses its mark of 35%. He's in amorphous ZrSiO₄ is within 1%, and water's is too low by under 10% in SiO₂ and by about a quarter in porous SiCOH, but H₂'s in hydrogenated carbon is six times too high. Against membranes that probably have pores or defects, with no mark, the activation energies of He and H₂ in SiC:H are six to eight times too high, and in the most methylated SiCOH, He's is about 20% too high and CO₂'s a third of the measured one. So a deposited film may pass a gas far more easily than these cells do.", "known_errors": "These are of the barrier to permeation in r²SCAN+rVV10, with percentages of the values' mean size. A case's cells scatter by 0.42 eV (37%) on average, as a standard deviation, so a median of five is itself rough. In cells of 22 films, nearly all of light elements, eight k-points or single points in a second code (our DFT code) each moved it by under 0.01 eV (under 1%) on average. Relaxing at the final settings moved it by 0.02 eV (1%), mostly through one cell that fell by a fifth. In the learned potential, eight copies of the cell with one molecule lowered it by 0.04 eV (3%) on average, and by up to 0.12 eV, in the 20 that converged. A harder search from another seed gave the same value, to 0.03 eV, in 24 of 28 cells, a lower one in two, a higher one in one, and no path in one. ", "film_alone": {"atoms_in_a_cell": {"O": 70, "Si": 20, "Y": 20}, "density_g_per_cm3": 4.0, "median_gap_at_Γ_eV": {"r²SCAN+rVV10": 4.72, "rev-vdW-DF2": 4.17, "PBE0-D3(BJ)": 6.71, "r²SCAN": 4.83}}, "definitions": "A cell's path is the lowest that was found on which the gas can go on without end, in any one direction, through the periodic film. A window is a narrow place between two voids, and a top is a maximum of the energy along a path. The barrier to permeation is the highest top's energy minus the free gas's, and is negative where the whole path lies below that. The barrier to diffusion is that top's energy minus the cell's lowest site's, for a gas that has come to equilibrium among the sites. The gas has to stay whole, with no new covalent bond, though it may bind to a metal's ion, and H₂O, NH₃, HF and H₂ to any cation. Nothing here includes pinholes, cracks, grain boundaries, pores wider than a cell or transport after a reaction, any of which can carry far more in a real film. The potential searched the windows, dropping any hop in which the gas reacts, and it alone shows that a path joins up. DFT converged those of its tops that could be the highest, and their rivals, and then relaxed to both sides of the highest. A ring is a loop of the film's bonds at that top. The gas is followed in straight lines from the top to the minima on both sides, and may cross the smallest ring well before or after the top, which counts only if that ring is still whole. A larger ring is also named if one was found around the gas at the top. A top's lowest vibration is taken for the one along the path, and is left out. The gas's vibrations are harmonic, with the film held. One whose force constant is negative or under 0.05 eV/Å² is listed as soft, and is raised to that wherever it's used. The film's strain energy is that of its atoms as they stand, with the gas taken away, minus the relaxed film's. Two of the film's atoms count as bonded up to 0.33 Å beyond their covalent radii's sum, but not a metal to a metal, Si or Ge, nor two cations that only share an edge. A bond is listed as broken or made only if their distance also changes by more than 0.5 Å.", "cells_with_a_value": 5, "doubts": ["Some of these results are doubtful; see the notes after them."], "median_barrier_to_permeation_eV": {"r²SCAN+rVV10": 3.75, "rev-vdW-DF2": 3.7, "PBE0-D3(BJ)": 3.84, "r²SCAN": 4.06}, "methods_with_dispersion_agree_on_that": {"on_the_sign": true, "spread_eV": 0.14, "as_a_percent_of_r²SCAN+rVV10's": 4}, "median_barrier_to_diffusion_eV": {"r²SCAN+rVV10": 3.16, "rev-vdW-DF2": 3.0, "PBE0-D3(BJ)": 3.13, "r²SCAN": 3.15}, "r²SCAN+rVV10's_medians_with_the_gas's_zero-point_energy_eV": {"permeation": 3.78, "diffusion": 3.16}, "rough_permeability": {"about": "By transition-state theory at each cell's highest top alone: (kT/h) × (q_top/q_gas) × exp(−E/kT) × L²/(3V) ÷ RT. E is the barrier to permeation with no zero-point energy, L the path's repeat and V the cell's volume. q_top is the partition function of the gas's vibrations there, less the lowest, and q_gas the free ideal gas's in a unit volume, both from the bottoms of their wells. Every method takes r²SCAN+rVV10's vibrations. For a dilute gas, the flux through a film is this times the difference in pressure, divided by the thickness. It leaves out other paths and tops, tunnelling, the film's own motion and any change in the film on heating. It's therefore uncertain by a power of ten at best, and by many where the barrier is high, the film is cold or the cells differ.", "median_log10_of_mol_per_m_s_Pa": {"25 °C": {"r²SCAN+rVV10": -78.0, "rev-vdW-DF2": -77.2, "PBE0-D3(BJ)": -79.6, "r²SCAN": -83.4}, "200 °C": {"r²SCAN+rVV10": -54.4, "rev-vdW-DF2": -53.9, "PBE0-D3(BJ)": -55.5, "r²SCAN": -57.8}, "400 °C": {"r²SCAN+rVV10": -42.5, "rev-vdW-DF2": -42.1, "PBE0-D3(BJ)": -43.2, "r²SCAN": -44.9}, "900 °C": {"r²SCAN+rVV10": -30.4, "rev-vdW-DF2": -30.2, "PBE0-D3(BJ)": -30.8, "r²SCAN": -31.8}}, "r²SCAN+rVV10's_in_each_cell": {"25 °C": [-82.3, -78.0, -80.0, -66.6, -65.0], "200 °C": [-57.2, -54.4, -55.8, -47.3, -46.3], "400 °C": [-44.4, -42.5, -43.5, -37.5, -36.8], "900 °C": [-31.6, -30.4, -31.0, -27.6, -27.2]}}, "by_cell": {"cell 1": {"search": "The potential tried 75 windows and relaxed 66 hops among 46 sites, in 41,419 force calls. The path repeats after 11.2 Å. DFT was run at 2 of its 7 tops, and at 12 of rival paths.", "highest_top": {"energy_above_the_free_gas_eV": {"r²SCAN+rVV10": 3.99, "rev-vdW-DF2": 4.0, "PBE0-D3(BJ)": 4.09, "r²SCAN": 4.32}, "r²SCAN+rVV10": {"it_is": "a converged saddle", "zero-point_energy_above_the_free_gas's_eV": 0.03, "gas's_wavenumbers_per_cm": [220, 310], "nearest_contacts_Å": "Ar···O 2.54, Ar···O 2.55, Ar···O 2.55, Ar···O 2.66, Ar···O 2.72, Ar···Y 2.73", "gas's_Bader_charge": -0.04, "from_its_centre_to_the_untouched_film's_nearest_atom_Å": 1.81, "film's_largest_move_Å": "O 0.82", "film's_strain_energy_eV": 2.16, "film's_bonds_changed": {"broken": {"Y–O": 1}, "made": {"Y–O": 2}}, "film's_atoms_within_4_Å_of_that_centre": "O -2.03 0.49 -1.46; O 1.89 -1.31 1.09; O -0.66 1.44 2.00; O 2.31 0.86 -1.00; O -0.39 -2.69 0.16; Y 1.84 0.87 1.82; Si -0.81 0.76 -2.50; O -0.15 -0.68 -2.67; Y -2.54 1.34 0.45; Si 0.91 -2.56 1.21; O 0.18 2.03 -2.17; O -2.90 -0.82 0.70; Y -2.56 -1.71 -1.43; Si 1.90 2.08 -1.97; Si -1.55 0.72 3.17; Y 3.52 -1.13 -0.45; Y -2.07 -2.63 1.84; O -1.87 -0.86 3.28; O 0.26 -2.83 2.65; O 1.26 0.23 3.71; O 1.63 2.99 2.09"}}, "barrier_to_diffusion_eV": {"r²SCAN+rVV10": 3.71, "rev-vdW-DF2": 3.58, "PBE0-D3(BJ)": 3.73, "r²SCAN": 3.74}, "the_step_across_that_top_in_r²SCAN+rVV10": {"gas's_move_Å": 3.3, "film's_largest_move_Å": 0.8, "smallest_ring_found_that_the_gas_passes_through": "Y₂Si₂O₄", "larger_ring_found_around_the_gas_at_the_top": "Y₃Si₃O₆", "top_above_the_minima_on_its_two_sides,_at_the_relaxations'_settings_eV": [2.62, 0.09]}}, "cell 2": {"search": "The potential tried 74 windows and relaxed 93 hops among 53 sites, in 49,104 force calls. The path repeats after 11.9 Å. DFT was run at 4 of its 8 tops, and at 7 of rival paths.", "highest_top": {"energy_above_the_free_gas_eV": {"r²SCAN+rVV10": 3.75, "rev-vdW-DF2": 3.7, "PBE0-D3(BJ)": 3.84, "r²SCAN": 4.06}, "r²SCAN+rVV10": {"it_is": "a converged saddle", "zero-point_energy_above_the_free_gas's_eV": 0.03, "gas's_wavenumbers_per_cm": [210, 290], "nearest_contacts_Å": "Ar···O 2.56, Ar···O 2.57, Ar···Y 2.64, Ar···O 2.65, Ar···O 2.70, Ar···Y 2.71", "gas's_Bader_charge": -0.02, "from_its_centre_to_the_untouched_film's_nearest_atom_Å": 1.83, "film's_largest_move_Å": "O 1.41", "film's_strain_energy_eV": 2.56, "part_of_that_which_stays_once_the_film_is_relaxed_without_the_gas_eV": 0.33, "film's_bonds_changed": {"broken": {"Y–O": 11}, "made": {"Y–O": 12, "Si–O": 1}}, "film's_atoms_within_4_Å_of_that_centre": "O 0.21 0.02 2.56; O 2.24 0.21 -1.25; Y -0.79 1.41 -2.09; O -1.51 -0.82 -2.02; O -2.27 0.48 1.38; Y 1.50 -1.69 1.50; Si -1.40 0.20 2.75; O -2.26 -2.41 0.18; Si -2.57 -1.76 -1.26; O 2.99 0.10 1.74; O -1.49 3.09 -0.91; O 1.19 2.04 -2.91; Si 2.54 1.29 -2.45; O 0.12 -3.21 2.11; O 3.05 -2.51 0.13; O -3.82 -0.76 -0.76"}}, "barrier_to_diffusion_eV": {"r²SCAN+rVV10": 3.17, "rev-vdW-DF2": 3.0, "PBE0-D3(BJ)": 3.22, "r²SCAN": 3.19}, "the_step_across_that_top_in_r²SCAN+rVV10": {"gas's_move_Å": 4.0, "film's_largest_move_Å": 1.6, "smallest_ring_found_that_the_gas_passes_through": "Y₄Si₂O₆", "top_above_the_minima_on_its_two_sides,_at_the_relaxations'_settings_eV": [2.36, 0.87]}}, "cell 3": {"search": "The potential tried 74 windows and relaxed 89 hops among 43 sites, in 49,925 force calls. The path repeats after 11.2 Å. DFT was run at 2 of its 5 tops, and at 7 of rival paths.", "highest_top": {"energy_above_the_free_gas_eV": {"r²SCAN+rVV10": 3.86, "rev-vdW-DF2": 3.9, "PBE0-D3(BJ)": 3.86, "r²SCAN": 4.16}, "r²SCAN+rVV10": {"it_is": "a converged saddle", "zero-point_energy_above_the_free_gas's_eV": 0.03, "gas's_wavenumbers_per_cm": [230, 310], "nearest_contacts_Å": "Ar···O 2.49, Ar···O 2.51, Ar···O 2.65, Ar···Y 2.68, Ar···O 2.70, Ar···Y 2.71", "gas's_Bader_charge": -0.02, "from_its_centre_to_the_untouched_film's_nearest_atom_Å": 1.37, "film's_largest_move_Å": "O 1.25", "film's_strain_energy_eV": 2.34, "film's_bonds_changed": {"broken": {"Y–O": 3}, "made": {"Y–O": 3}}, "film's_atoms_within_4_Å_of_that_centre": "O -1.69 1.03 1.52; O 2.31 -0.93 -0.33; O 0.26 0.60 -2.56; Y -2.46 -0.85 0.66; O -1.66 -1.68 -1.30; Y 2.27 0.92 1.16; O 1.41 -1.00 2.31; Y 0.17 -1.60 -2.44; O 1.91 2.05 -0.83; Si -0.98 2.33 1.94; O 0.65 2.29 2.13; Si 1.32 1.78 -2.32; O -2.26 1.65 -1.80; Si 3.52 -1.10 -1.34"}}, "barrier_to_diffusion_eV": {"r²SCAN+rVV10": 3.16, "rev-vdW-DF2": 3.07, "PBE0-D3(BJ)": 3.13, "r²SCAN": 3.15}, "the_step_across_that_top_in_r²SCAN+rVV10": {"gas's_move_Å": 5.7, "film's_largest_move_Å": 1.0, "smallest_ring_found_that_the_gas_passes_through": "Y₃Si₂O₅", "top_above_the_minima_on_its_two_sides,_at_the_relaxations'_settings_eV": [0.76, 2.51]}}, "cell 4": {"search": "The potential tried 75 windows and relaxed 124 hops among 57 sites, in 71,171 force calls. The path repeats after 11.1 Å. DFT was run at 1 of its 7 tops, and at 5 of rival paths.", "highest_top": {"energy_above_the_free_gas_eV": {"r²SCAN+rVV10": 3.06, "rev-vdW-DF2": 3.0, "PBE0-D3(BJ)": 3.12, "r²SCAN": 3.37}, "r²SCAN+rVV10": {"it_is": "a converged saddle", "zero-point_energy_above_the_free_gas's_eV": 0.03, "gas's_wavenumbers_per_cm": [240, 290], "nearest_contacts_Å": "Ar···O 2.55, Ar···O 2.57, Ar···O 2.58, Ar···O 2.63, Ar···Si 2.69, Ar···O 2.71", "gas's_Bader_charge": -0.04, "from_its_centre_to_the_untouched_film's_nearest_atom_Å": 1.6, "film's_largest_move_Å": "Y 1.29", "film's_strain_energy_eV": 1.37, "part_of_that_which_stays_once_the_film_is_relaxed_without_the_gas_eV": 0.38, "film's_bonds_changed": {"broken": {"Y–O": 15}, "made": {"Y–O": 13}}, "film's_atoms_within_4_Å_of_that_centre": "O -0.92 -2.37 0.16; O -0.60 2.25 1.09; O 1.93 0.49 -1.64; O 0.71 0.26 2.52; Si 0.56 0.15 -2.62; O 0.01 -1.37 -2.34; Si -0.50 1.34 2.46; O -0.50 1.35 -2.50; Y -0.27 -1.69 2.33; Y -1.57 2.42 -0.86; Si -0.80 -2.59 -1.46; O -1.81 0.34 2.61; O -3.09 0.82 -0.91; Y 3.57 -0.73 -0.50; O 2.84 -2.50 0.28; Si 2.69 1.97 -2.03; O 3.50 0.91 1.51"}}, "barrier_to_diffusion_eV": {"r²SCAN+rVV10": 2.61, "rev-vdW-DF2": 2.42, "PBE0-D3(BJ)": 2.6, "r²SCAN": 2.62}, "the_step_across_that_top_in_r²SCAN+rVV10": {"gas's_move_Å": 3.9, "film's_largest_move_Å": 1.8, "smallest_ring_found_that_the_gas_passes_through": "Y₂Si₃O₅", "top_above_the_minima_on_its_two_sides,_at_the_relaxations'_settings_eV": [0.94, 1.58]}}, "cell 5": {"search": "The potential tried 72 windows and relaxed 40 hops among 33 sites, in 23,264 force calls. The path repeats after 11.2 Å. DFT was run at 2 of its 5 tops, and at 1 of rival paths.", "highest_top": {"energy_above_the_free_gas_eV": {"r²SCAN+rVV10": 2.97, "rev-vdW-DF2": 3.12, "PBE0-D3(BJ)": 2.93, "r²SCAN": 3.25}, "r²SCAN+rVV10": {"it_is": "a converged saddle", "zero-point_energy_above_the_free_gas's_eV": 0.03, "gas's_wavenumbers_per_cm": [200, 310], "nearest_contacts_Å": "Ar···O 2.43, Ar···O 2.49, Ar···Y 2.75, Ar···O 2.80, Ar···O 2.81, Ar···O 2.83", "gas's_Bader_charge": -0.03, "from_its_centre_to_the_untouched_film's_nearest_atom_Å": 1.68, "film's_largest_move_Å": "O 0.97", "film's_strain_energy_eV": 1.64, "film's_bonds_changed": "none", "film's_atoms_within_4_Å_of_that_centre": "O -2.18 -0.47 0.97; O 2.17 1.10 0.52; Y -0.50 0.42 -2.67; O 1.46 -2.38 -0.07; O 1.84 0.39 -2.09; O 0.08 -1.65 -2.29; O -2.37 -0.16 -1.80; O -0.99 1.70 2.26; Si -2.88 -0.84 -0.46; Si -2.32 0.79 1.93; Si 2.65 1.32 -1.03; Si 0.72 -2.91 -1.52; Y 3.19 -0.84 0.78; Y 1.32 1.96 2.49; O -0.35 2.59 -2.34; Si 1.40 -3.17 1.39; O -0.16 -3.30 1.85; O -2.89 -2.45 -0.20; O -3.22 1.86 1.12; O 2.21 -2.15 2.38"}}, "barrier_to_diffusion_eV": {"r²SCAN+rVV10": 2.54, "rev-vdW-DF2": 2.54, "PBE0-D3(BJ)": 2.44, "r²SCAN": 2.54}, "the_step_across_that_top_in_r²SCAN+rVV10": {"gas's_move_Å": 3.8, "film's_largest_move_Å": 0.6, "smallest_ring_found_that_the_gas_passes_through": "Y₂Si₃O₅", "top_above_the_minima_on_its_two_sides,_at_the_relaxations'_settings_eV": [2.25, 1.29]}}}, "notes_on_the_results": {"doubts": ["In cell 2, r²SCAN+rVV10 confirmed no saddle at 1 of the path's tops, and slid well aside and below the proposal there, so the value may be too low.", "The search in cell 4 stopped at its limit, so a lower path is more likely to have been missed there."]}, "run_times": ["r²SCAN+rVV10 relaxation and vibrations of the free gas, in VASP (1 atoms): 98 s on 16 vCPUs (Intel Xeon).", "single points in r²SCAN+rVV10, then rev-vdW-DF2, then r²SCAN, then PBE0-D3(BJ), in VASP, 16 runs (1 to 111 atoms): 177 to 3,853 s each on 16 vCPUs (AMD EPYC, Intel Xeon).", "r²SCAN+rVV10 relaxation of the film alone, in VASP, 12 runs (110 atoms): 250 to 1,791 s each on 16 vCPUs (AMD EPYC, Intel Xeon).", "the search for sites and paths with the learned potential PET-MAD-S 1.6, 5 runs (111 atoms): 3,177 to 10,556 s each on 16 vCPUs (Intel Xeon).", "r²SCAN+rVV10 relaxation of the gas at a site, in VASP, 11 runs (111 atoms): 226 to 921 s each on 16 vCPUs (AMD EPYC, Intel Xeon).", "r²SCAN+rVV10 search for the saddle at a top, in VASP, 43 runs (111 atoms): 473 to 4,000 s each on 16 vCPUs (AMD EPYC, Intel Xeon).", "r²SCAN+rVV10 second search for a saddle, with the electrons converged to 1e-7 eV, in VASP, 4 runs (111 atoms): 1,067 to 1,344 s each on 16 vCPUs (AMD EPYC, Intel Xeon).", "r²SCAN+rVV10 relaxations from both sides of the highest top, in VASP, 5 runs (111 atoms): 2,113 to 5,570 s each on 16 vCPUs (AMD EPYC, Intel Xeon).", "single points in r²SCAN+rVV10, in VASP, 10 runs (110 atoms): 262 to 540 s each on 16 vCPUs (AMD EPYC, Intel Xeon).", "r²SCAN+rVV10 vibrations of the gas in the held film, in VASP, 10 runs (111 atoms): 462 to 1,387 s each on 16 vCPUs (AMD EPYC, Intel Xeon)."]}